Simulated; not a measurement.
{"formula": "CoIr3Si2", "space_group": "Pmc2_1", "property": "band gap", "method": {"name": "HSE06, without phonons or spin–orbit coupling", "program": "dft", "known_error": "In our tests HSE06 closed several narrow gaps, of up to 0.3 eV, and an optical one of 0.75 eV. A zero can also be false where the real crystal has a lower symmetry."}, "notes": ["The remaining notes are on the crystal's structure and ground state.", "r²SCAN puts the magnetic metals Cr, Fe and Co too low in energy beside many of their compounds, so one that has been made can seem unstable, most of all where that element is among its competing phases.", "r²SCAN can give a metal moments that are too large, or that the real one lacks, and can choose the wrong order."], "values": {"band_gap_eV": 0.0}, "structure": {"cell": {"a": 3.942, "b": 7.45, "c": 5.306}, "sites": [["Co", "2a", 0, 0.0398, 0], ["Ir", "2a", 0, 0.3158, 0.3641], ["Ir", "2b", 0.5, 0.1728, 0.6952], ["Ir", "2b", 0.5, 0.4487, 0.0502], ["Si", "2a", 0, 0.345, 0.8215], ["Si", "2b", 0.5, 0.1418, 0.2444]], "relaxed_in": "r²SCAN", "starting_structure": "a calculated one from the Alexandria database"}, "ground_state": {"method": "r²SCAN", "program": "dft", "energy_above_hull_meV_per_atom": 108, "band_gap_eV": 0.0, "band_gap_with_spin_orbit_eV": 0.0, "magnetic_order": "antiferromagnetic"}, "run_times": {"this_property": ["HSE06 single point with band energies (24 atoms, 64 k-points, bands at 6 k-points, spin-polarised): 87 s on 32 vCPUs (AMD EPYC).", "HSE06 single point (24 atoms, 64 k-points, spin-polarised): 2.2 min on 16 vCPUs (AMD EPYC).", "Together these used 82 vCPU-minutes."]}}